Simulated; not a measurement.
{"formula": "Mn2P3O10", "space_group": "P2_1/m", "property": "magnetic ground state among collinear orders", "method": {"name": "r²SCAN+U (U = 1.7 eV on Mn)", "program": "dft", "known_error": "On oxides and halides with a U in our tests, it told rightly whether a magnet has a net moment or is an antiferromagnet in 158 of 184, missed measured ordered moments by 0.3 μB on average, and gave an order to 10 of 11 that really have none. Its competing phases and elements may have used any of our builds. Put on one zero, their energies agreed within 0.13 meV per atom in nine of ten, but about one magnetic run in fifty ended in another state."}, "notes": ["The moments are spins alone, and a site's is that within a sphere whose radius is about 0.4 of its atom's shortest bond.", "A label such as O4 counts that element's sites, in the structure's order.", "In our tests on oxides, the gap in r²SCAN with a U missed measured ones by 0.5 eV on average, and was about as often too wide as too narrow."], "caution": "Some of these results are doubtful; see the notes after them.", "structure": {"cell": {"a": 4.711, "b": 8.505, "c": 9.026, "beta": 100.19}, "sites": [["Mn", "4f", 0.053, 0.0606, 0.3254], ["P", "2e", 0.3366, 0.25, 0.822], ["P", "2e", 0.4897, 0.25, 0.1509], ["P", "2e", 0.5984, 0.25, 0.546], ["O", "2e", 0.2904, 0.25, 0.4553], ["O", "2e", 0.5415, 0.25, 0.9796], ["O", "2e", 0.5802, 0.25, 0.7198], ["O", "2e", 0.8112, 0.25, 0.2381], ["O", "4f", 0.1671, 0.1014, 0.7999], ["O", "4f", 0.2379, 0.6005, 0.4805], ["O", "4f", 0.343, 0.1, 0.1806]], "relaxed_in": "r²SCAN+U (U = 1.7 eV on Mn)", "starting_structure": "a calculated one from the Materials Project"}, "values": {"magnetic_order": "ferromagnetic", "kind_of_order_is_decided_in_this_method": false, "net_moment_μB_per_formula_unit": 9.0, "magnetisation_T": 0.59, "site_moments_μB": {"Mn": 3.81, "O4": -0.05}, "list_of_orders": [{"order": "parallel spins", "energy_meV_per_magnetic_atom": 0}, {"order": "spins opposed in none of the Mn–Mn pairs at 3.22 Å, none at 3.44 Å, none at 4.71 Å and all at 5.90 Å", "energy_meV_per_magnetic_atom": 0.4}, {"order": "spins opposed in none of the Mn–Mn pairs at 3.22 Å, all at 3.44 Å, none at 4.71 Å and none at 5.90 Å", "energy_meV_per_magnetic_atom": 7.5}, {"order": "spins opposed in none of the Mn–Mn pairs at 3.22 Å, all at 3.44 Å, none at 4.71 Å and all at 5.90 Å", "energy_meV_per_magnetic_atom": 7.5}, {"order": "spins opposed in all of the Mn–Mn pairs at 3.22 Å, none at 3.44 Å, all at 4.71 Å and all at 5.90 Å", "energy_meV_per_magnetic_atom": 83}]}, "ground_state": {"method": "r²SCAN+U", "program": "dft", "energy_above_hull_meV_per_atom": 30}, "notes_on_the_results": {"notes": ["By their coarse meshes of k-points, the list's energies can be several meV off.", "The magnetic order is undecided, since the lowest states are too close to rank with confidence. One of them has opposed spins and no net moment, and the values are for another.", "This is the lowest state found from 18 collinear starts. The list's distances and energies, per Mn, are from rougher runs with fewer k-points, on the structure relaxed from parallel spins. With the full k-points, and relaxed only where that promised a gain, the best other state lies 0.4 meV per Mn higher. The list leaves out further states, from +10.0 up.", "The electrons with a U may settle in several states, and this is the lowest that a search found in this cell."]}}